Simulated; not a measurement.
{"formula": "C11H6ClMnO4S", "space_group": "P-1", "property": "refractive index and optical absorption", "method": {"name": "r²SCAN+rVV10 by independent particles, moved to HSE06's gap, without excitons, local fields, phonons or spin–orbit coupling", "program": "dft", "known_error": "In our tests on three crystals of molecules or rare-gas atoms the refractive index was 6 to 9% too high, partly because their relaxed cells are denser than the measured ones."}, "notes": ["The onsets rest on HSE06's gap, which is too narrow in such crystals, and leave out excitons, which lower a real edge and so take back much of that error, or reverse it. In our two tests, that gap lay 0.3 and 0.4 eV above the measured edge of absorption.", "Coordinates of k are in the reciprocal axes of the conventional cell.", "The remaining notes are on the crystal's structure and ground state.", "In a crystal of molecules, the gap in r²SCAN+rVV10 was typically 35 to 45% narrower than by G₀W₀ in our tests."], "structure": {"cell": {"a": 6.853, "b": 9.144, "c": 10.106, "alpha": 99.23, "beta": 107.77, "gamma": 92.97}, "sites": [["Mn", "2i", 0.1831, 0.1653, 0.0597], ["H", "2i", 0.1263, 0.9289, 0.297], ["H", "2i", 0.1305, 0.0717, 0.7009], ["H", "2i", 0.1447, 0.5954, 0.4238], ["H", "2i", 0.2441, 0.8091, 0.6236], ["H", "2i", 0.3854, 0.0985, 0.4751], ["H", "2i", 0.4858, 0.3132, 0.6744], ["C", "2i", 0.0003, 0.9976, 0.2932], ["C", "2i", 0.0074, 0.7331, 0.0522], ["C", "2i", 0.0299, 0.6628, 0.447], ["C", "2i", 0.0633, 0.1293, 0.4115], ["C", "2i", 0.0842, 0.7829, 0.5585], ["C", "2i", 0.1759, 0.3704, 0.6357], ["C", "2i", 0.2478, 0.3206, 0.205], ["C", "2i", 0.2686, 0.1659, 0.4958], ["C", "2i", 0.3267, 0.2861, 0.6082], ["C", "2i", 0.3577, 0.0569, 0.17], ["C", "2i", 0.3789, 0.2304, 0.9925], ["O", "2i", 0.1202, 0.6674, 0.1216], ["O", "2i", 0.2962, 0.42, 0.2974], ["O", "2i", 0.4657, 0.9911, 0.2432], ["O", "2i", 0.5046, 0.2699, 0.9491], ["S", "2i", 0.0945, 0.9451, 0.8796], ["Cl", "2i", 0.2442, 0.5192, 0.777]], "relaxed_in": "r²SCAN+rVV10", "starting_structure": "a measured one from the Crystallography Open Database"}, "values": {"refractive_index_at_long_wavelengths": 1.88, "electronic_permittivity": 3.54, "refractive_index_at_589_nm": 1.94, "refractive_index_at_589_nm_by_polarisation": {"at 42° from c": 1.82, "at 36° from a": 1.94, "at 48° from c": 2.06}, "birefringence_at_long_wavelengths": 0.212, "birefringence_at_589_nm": 0.243, "abbe_number": 20, "onset_of_direct_absorption_at_1_per_μm_eV": 3.84, "onset_above_band_gap_eV": 0.1, "onset_of_direct_absorption_at_10_per_μm_eV": 4.29, "direct_absorption_at_589_nm_per_μm": 0, "efficiency_of_an_ideal_solar_cell_0.5_μm_thick_by_direct_absorption_percent": 0.2}, "ground_state": {"method": "r²SCAN+rVV10", "program": "dft", "energy_above_hull_meV_per_atom": 314, "magnetic_order": "none"}, "notes_on_the_results": {"notes": ["Every transition is moved up by 0.96 eV, which makes the least direct gap 3.74 eV, as in HSE06. That is also its band gap.", "The transition across r²SCAN+rVV10's least direct gap, at the zone-boundary point k = (0.5, 0, 0), is forbidden or nearly so: its Kane energy 2|p|²/m is under 0.01 eV. The first transition at that point whose mean Kane energy is 1 eV or more lies 1.56 eV higher.", "Some polarisation reaches 1 per μm at 3.81 eV, and at 4.27 eV all of them do, a spread of 0.46 eV. The first polarisation lies at 44° from b and the last at 25° from a, 65° apart.", "Up to 11 eV, the mean ε₂, smoothed by 0.1 eV, has 6 peaks, of which the lowest in energy and the most prominent are 1.8 at 4.6 eV, 6.1 at 5.5 eV, 5.8 at 5.9 eV and 6.1 at 6.4 eV."]}, "run_times": {"this_property": ["HSE06 single point with band energies (48 atoms, 16 k-points, bands at 4 k-points): 60 s on 32 vCPUs (Intel Xeon).", "r²SCAN+rVV10 single point with independent-particle optics (48 atoms, 36 k-points, 244 bands, k·p interpolation between the k-points): 2.0 min on 16 vCPUs (Intel Xeon).", "r²SCAN+rVV10 single point with independent-particle optics (48 atoms, 36 k-points, 1 k-point for the optics, 82 empty bands): 47 s on 16 vCPUs (Intel Xeon).", "Together these used 77 vCPU-minutes."]}}